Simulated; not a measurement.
{"formula": "BaMg2As2", "space_group": "P-3m1", "property": "Seebeck coefficient against doping and temperature", "of": {"carriers": "holes"}, "method": {"name": "Boltzmann equation at a constant relaxation time, on r²SCAN's bands with spin–orbit coupling and without rVV10", "program": "The DFT code and BoltzTraP2 26.3.1"}, "notes": ["BoltzTraP2 interpolated the bands from 313 k-points that symmetry leaves distinct, and misses further points near the edges by about 2 meV.", "Each mass is that of one parabolic band with as many holes and the same conductivity or Seebeck coefficient.", "The values without an axis are for grains of all orientations side by side.", "While one sign of carrier conducts, the coefficient depends on how the relaxation time changes with energy, and not on its length. The second set of values has scattering in proportion to the density of states, which in doped crystals missed measurements by more, nearly always falling short, and sometimes had the wrong sign.", "Doping only moves the Fermi level in the static crystal's bands, which is crude at 10²¹ per cm³. Phonon drag and polarons are left out, and whether the crystal can be so doped or so heated isn't calculated.", "The remaining notes are on the crystal's structure and ground state.", "The gap in r²SCAN+rVV10 is typically 20 to 30% too narrow, by our tests."], "caution": "Some of these results are doubtful; see the notes after them.", "structure": {"cell": {"a": 4.47, "c": 7.724}, "sites": [["Ba", "1a", 0, 0, 0], ["Mg", "2d", "1/3", "2/3", 0.3772], ["As", "2d", "1/3", "2/3", 0.7265]], "relaxed_in": "r²SCAN+rVV10", "starting_structure": "a calculated one from the Materials Project"}, "values": {"net_doping_per_cm3": [1e+18, 1e+19, 1e+20, 1e+21], "seebeck_coefficient_microvolt_per_K": {"300 K": [492, 301, 137, 50], "600 K": [610, 413, 228, 100], "900 K": [682, 487, 296, 142]}, "seebeck_coefficient_with_scattering_by_density_of_states_microvolt_per_K": {"300 K": [387, 206, 79, 13], "600 K": [516, 321, 147, 30], "900 K": [583, 388, 201, 56]}, "seebeck_coefficient_by_axis_microvolt_per_K": {"a": {"300 K": [488, 298, 136, 50], "600 K": [608, 412, 227, 99], "900 K": [680, 486, 295, 142]}, "c": {"300 K": [503, 309, 139, 50], "600 K": [614, 417, 230, 100], "900 K": [687, 490, 298, 143]}}, "conductivity_over_relaxation_time_1e18_per_ohm_m_s": {"300 K": [0.042, 0.42, 4.1, 33], "600 K": [0.039, 0.39, 3.8, 32], "900 K": [0.036, 0.35, 3.5, 30]}, "conductivity_over_relaxation_time_by_axis_1e18_per_ohm_m_s": {"a": {"300 K": [0.046, 0.45, 4.3, 35], "600 K": [0.041, 0.41, 4.0, 34], "900 K": [0.037, 0.37, 3.6, 32]}, "c": {"300 K": [0.036, 0.36, 3.6, 31], "600 K": [0.034, 0.34, 3.4, 30], "900 K": [0.032, 0.32, 3.1, 28]}}, "undoped_seebeck_coefficient_microvolt_per_K": {"900 K": -248}, "undoped_seebeck_coefficient_with_scattering_by_density_of_states_microvolt_per_K": {"900 K": -195}, "undoped_seebeck_coefficient_by_axis_microvolt_per_K": {"a": {"900 K": -376}, "c": {"900 K": 454}}, "undoped_conductivity_over_relaxation_time_1e18_per_ohm_m_s": {"900 K": 0.0029}, "undoped_conductivity_over_relaxation_time_by_axis_1e18_per_ohm_m_s": {"a": {"900 K": 0.0036}, "c": {"900 K": 0.0013}}, "undoped_carriers_of_each_sign_per_cm3": {"900 K": 3e+16}, "fermi_level_below_the_valence_band_top_eV": {"300 K": [-0.07, -0.01, 0.08, 0.28], "600 K": [-0.22, -0.09, 0.04, 0.26], "900 K": [-0.39, -0.21, -0.02, 0.23]}, "conductivity_mass_in_electron_masses": {"300 K": [0.66, 0.67, 0.69, 0.85], "600 K": [0.72, 0.73, 0.74, 0.87], "900 K": [0.79, 0.8, 0.81, 0.93]}, "seebeck_mass_in_electron_masses": {"300 K": [0.99, 1.0, 1.2, 1.7], "600 K": [1.2, 1.2, 1.3, 1.8], "900 K": [1.5, 1.5, 1.5, 1.9]}, "highest_power_factor_over_relaxation_time_1e10_W_per_m_K2_s": {"300 K": 8.3, "600 K": 32, "900 K": 62}, "doping_at_that_power_factor_per_cm3": {"300 K": 1e+21, "600 K": 1e+21, "900 K": 1e+21}, "seebeck_coefficient_at_that_power_factor_microvolt_per_K": {"300 K": 50, "600 K": 100, "900 K": 142}, "with_a_coefficient_of_at_least_100_microvolt_per_K": {"highest_power_factor_over_relaxation_time_1e10_W_per_m_K2_s": {"300 K": 7.9}, "doping_at_that_power_factor_per_cm3": {"300 K": 2e+20}, "seebeck_coefficient_at_that_power_factor_microvolt_per_K": {"300 K": 104}}, "gap_of_these_bands_eV": 1.35}, "ground_state": {"method": "r²SCAN+rVV10", "program": "dft", "energy_above_hull_meV_per_atom": 0, "magnetic_order": "none"}, "notes_on_the_results": {"notes": ["The bands have a gap of 1.35 eV, against a gap of 1.44 eV without spin–orbit coupling.", "Within 0.3 eV of their top, the valence bands have maxima at Γ (one valley) and at Γ (one valley, 0.03 eV lower).", "The undoped values hang on the gap, and the coefficient above all on the assumption that electrons and holes have the same relaxation time. At 900 K they hold only for a perfect crystal, since a real one's defects can outnumber so few carriers. At 300 and 600 K the gap is too wide for the sums to give them.", "The highest power factor is sought among the dopings of 10¹⁷ to 10²¹ per cm³ that give the coefficient the carriers' own sign, and leave the Fermi level within 0.5 eV of the gap. At 300, 600 and 900 K it is still rising at one of those limits. At 300 K its coefficient is under 100 μV/K in size, so the carriers' own conduction of heat would leave a poor thermoelectric."], "on_the_method": {"known_error": "In our only tests with gaps over 1 eV in r²SCAN, on three oxides and TiCoSb, whose gaps reach 2.2 eV, it fell short of all 14 measured coefficients, typically by a third."}}, "run_times": {"this_property": ["r²SCAN single point, 2 runs (5 atoms): 5 s (75 k-points) and 10 s (375 k-points) on 4 vCPUs (AMD EPYC).", "r²SCAN single point with band energies, 3 runs (5 atoms, 75 k-points): from 6 s (bands at 12 k-points) to 11 s (bands at 68 k-points) on 4 vCPUs (AMD EPYC), summing to 26 s.", "r²SCAN+SOC single point with band energies (5 atoms, 75 k-points, bands at 44 k-points): 14 s on 4 vCPUs (AMD EPYC).", "r²SCAN+SOC single point with band energies, 2 runs (5 atoms, 75 k-points): 13 s (bands at 147 k-points) and 15 s (bands at 162 k-points) on 16 vCPUs (AMD EPYC).", "BoltzTraP2, band interpolation and Boltzmann transport (5 atoms, 7 bands, 313 irreducible k-points): 9 s on 4 vCPUs (Intel Xeon).", "BoltzTraP2, band interpolation and search for valleys (5 atoms, 7 bands, 313 irreducible k-points): 6 s on 4 vCPUs (Intel Xeon).", "Together these used 12 vCPU-minutes."]}}